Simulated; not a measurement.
{"what": "Modifying a surface, as before an etch: added Cl, on bare Cu(100)", "coverage": "8 Cl atoms in the cell, which is 7.9 per nm², or 1/2 for each (1×1) cell of the unreconstructed face", "series": "The coverage changes, through 1, 4, 8, 12 and 16 in the cell.", "method": "Plane-wave PAW DFT in our DFT code, with a smooth cutoff centred on 570 eV, a Γ-centred 3×3 mesh, a dipole correction, and Gaussian smearing of 0.2 eV, extrapolated to zero. Slabs and gases were relaxed in r²SCAN+rVV10. RPBE and rev-vdW-DF2 are single points on the r²SCAN+rVV10 structures and lattice, and of those only rev-vdW-DF2 has dispersion. The cell keeps the untreated lattice, so a modified layer can be strained. Energies have no zero-point, thermal or spin–orbit terms, and none is a barrier. Each slab's energy had a search for lower electronic states, spin-polarised ones included. Each gas is the lowest of a few shapes, in each functional's own lowest spin, which needn't be the measured ground state.", "starting_surface": "Cu₈₀, over 101.4 Å². The slab was cut from the bulk crystal, with 5 atomic layers. The lowest 2 are held at the bulk's places.", "search": "Basin hopping with short anneals, on the learned potentials PET-MAD-XS and PET-MAD-S (1.6), which have no spin, tried 19,843 structures, with the added atoms on the surface, in its bonds and beneath it. The lowest structures with other added elements were also tried here, first on a learned potential. The surface's own atoms could move, but none was added or lost. A structure didn't count if a molecule had come off, if two like added atoms had bonded, if one lay among the held atoms, or if it stood over 6 Å above the starting top. DFT calculated 16 of them and relaxed 2, with PET-MAD-S choosing the optimiser's steps. DFT ranked them without spin, apart from the few that had a search for lower states, and then tried 8 of the others again with spin. The lowest in this cell needn't be the real surface's form, nor one that it can reach.", "known_errors": "This kind's check against measurements passed for structures, and missed for energies and levels. In r²SCAN+rVV10, 25 bond lengths of adatoms on metals, Si and Ge were off by a mean 1.3% (0.03 Å), and the commonest site was right in all 30 layers, though for I on Ni(100) the lowest structure was a rebuilt one, and not the measured overlayer. It overbound H, O, Cl and I on metals by a mean 12% of the bond to the free atom (0.41 eV in 14 cases, against a mark of 8%), and by 28% in the four with a halogen. On those 14, rev-vdW-DF2 erred by 12% and RPBE by 5%. They take the lowest calculated coverage, which can be below the measured one. In r²SCAN+rVV10, eight changes of a work function, ionisation energy or electron affinity were off by a mean 38% (0.51 eV, against a mark of 25%), and 11 of 12 measured signs were right. The largest error was 87% (2.6 eV), for O on diamond, where the search found a rebuilt layer that the real surface needn't have. Against nine measured enthalpies of reactions among main-group gases, the bare electronic energies were off by a mean 2% (0.16 eV) in r²SCAN+rVV10, 8% in RPBE, 5% in rev-vdW-DF2 and 2% in HSE06. Against four of tungsten's fluorides, which also lack spin–orbit coupling, r²SCAN+rVV10 overbound by a mean 7% (0.9 eV). Removal energies haven't been checked against measurements, and aren't etch rates. They can jump by several eV between coverages, with how well the hole heals. Of about 1,600 whose remaining atoms another calculation also reached, a fifth were over 10% lower with the rest in its lowest known form. RPBE's removal energies can be far below the others'. In one test each on Si, TiN and HfO₂, relaxing the slabs in RPBE at its own volume raised them by 1, 5 and 19% (up to 0.65 eV), which closed under a fifth of that difference. A second search, twice as hard and from another seed, ended over 0.05 eV a cell above or below the first in 3 of 78 plain overlayers, and in 33 of 76 rebuilt layers. Those 33 differed by a median 3% of the mean reaction energy (0.04 eV), and four by over 10%. On the same structures and one k-point, VASP differed from our DFT code by a mean 0.7% in both 173 reaction energies (0.01 eV) and 100 removal energies (0.03 eV).", "lowest_structure_in_r²SCAN+rVV10": "The added atoms lie on the surface, and break none of its back bonds.", "reaction_energies_eV (negative is downhill)": [{"reaction": "1/2 Cl₂(g) → Cl(surface)", "mean_from_the_starting_surface": {"r²SCAN+rVV10": -2.42, "RPBE": -1.54, "rev-vdW-DF2": -2.04}, "methods_on_its_sign": "they agree", "mean_from_4_to_8_in_the_cell": {"r²SCAN+rVV10": -2.35, "RPBE": -1.42, "rev-vdW-DF2": -1.98}}, {"reaction": "Cl(g) → Cl(surface)", "mean_from_the_starting_surface": {"r²SCAN+rVV10": -3.73, "RPBE": -2.83, "rev-vdW-DF2": -3.46}, "methods_on_its_sign": "they agree"}, {"reaction": "HCl(g) → Cl(surface) + 1/2 H₂(g)", "mean_from_the_starting_surface": {"r²SCAN+rVV10": -1.46, "RPBE": -0.63, "rev-vdW-DF2": -1.18}, "methods_on_its_sign": "they agree"}], "taking_off_an_atom": {"about": "The energy to take one atom of the surface into the gas, alone or with ligands from within 5 Å. PET-MAD-S ranked up to 12 unlike atoms that have enough within that reach, mostly with only their own and the nearest others, and DFT relaxed what the easiest of those left behind. That had no further search, so each value is an upper bound on its reaction's energy in this cell. A lone atom was taken from a modified site. Bonds and moves are net changes, since a like atom can drop into the hole. Only these products were tried.", "from_this_surface": [{"leaves_as": "Cu(g)", "its_unpaired_electrons_in_r²SCAN+rVV10": 1, "energy_eV": {"r²SCAN+rVV10": 4.44, "RPBE": 3.07, "rev-vdW-DF2": 3.81}, "methods_on_the_sign": "they agree", "bonds_cut": {"Cu–Cu": 8, "Cu–Cl": 2}, "atoms_tried": 1, "largest_move_of_the_rest_Å": 0.13}, {"leaves_as": "CuCl(g)", "its_unpaired_electrons_in_r²SCAN+rVV10": 0, "energy_eV": {"r²SCAN+rVV10": 4.17, "RPBE": 2.12, "rev-vdW-DF2": 3.42}, "methods_on_the_sign": "they agree", "bonds_cut": {"Cu–Cu": 8, "Cu–Cl": 4}, "its_ligands": "It had 1 of its 1 ligand already.", "atoms_tried": 1, "largest_move_of_the_rest_Å": 0.28}, {"leaves_as": "CuCl₂(g)", "its_unpaired_electrons_in_r²SCAN+rVV10": 1, "energy_eV": {"r²SCAN+rVV10": 4.66, "RPBE": 2.12, "rev-vdW-DF2": 3.89}, "methods_on_the_sign": "they agree", "bonds_cut": {"Cu–Cu": 8, "Cu–Cl": 6}, "its_ligands": "It had 2 of its 2 ligands already.", "atoms_tried": 1, "largest_move_of_the_rest_Å": 0.26}], "from_the_starting_surface": [{"leaves_as": "Cu(g)", "its_unpaired_electrons_in_r²SCAN+rVV10": 1, "energy_eV": {"r²SCAN+rVV10": 4.73, "RPBE": 3.5, "rev-vdW-DF2": 4.13}, "methods_on_the_sign": "they agree", "bonds_cut": {"Cu–Cu": 8}, "atoms_tried": 1, "largest_move_of_the_rest_Å": 0.03}]}, "the_modified_layer": {"about": "All in r²SCAN+rVV10, as means over each group. For the surface's own atoms, two numbers are the values before and after the modification. Bonds are judged by distance. A back bond joins two of the starting surface's atoms, other than H and terminal groups, and counts as broken once it's 25% longer or another atom has gone into it. ICOHP (more negative for a stronger covalent bond, and not a bond energy) and the bond order ICOBI come from our DFT code's own, still provisional projection, and compare only between bonds of the same elements. Bader's charges are left out where their basins are in doubt. Löwdin's depend on the projection, and show only trends.", "added_atoms": [{"atoms": "8 Cl, bonded to 4 Cu", "height_over_those_Å": 1.65, "Bader_charge_e": -0.54, "Löwdin_charge_e": -0.47, "Cl–Cu": {"length_Å": 2.424, "ICOHP_eV": -1.0, "ICOBI": 0.13}}], "lowest_and_highest_added_atom_over_the_starting_top_Å": [1.69, 1.69], "mean_distance_to_the_nearest_like_added_atom_Å": {"Cl": 3.56}, "the_surface's_atoms": [{"atoms": "16 Cu, bonded to 2 Cl of the added atoms", "rise_Å": 0.05, "Bader_charge_e": [-0.02, 0.26], "change_of_Löwdin_charge_e": 0.25, "back_bonds_an_atom": {"before": 8.0, "kept": 8.0}, "kept_back_bonds": {"to": "Cu", "length_Å": [2.499, 2.52], "ICOHP_eV": [-0.91, -0.81], "ICOBI": [0.129, 0.115]}}], "broken_back_bonds_in_the_cell": 0}, "levels_eV": {"work_function_before_and_after": {"r²SCAN+rVV10": [4.59, 5.36], "RPBE": [4.34, 5.1], "rev-vdW-DF2": [4.76, 5.45]}, "its_change": {"r²SCAN+rVV10": 0.76, "RPBE": 0.76, "rev-vdW-DF2": 0.69}}, "other_structures": {"others_that_r²SCAN+rVV10_relaxed_to_within_0.01_to_0.2_eV_a_cell": 0, "some_with_other_sites_or_bonds (which needn't be the next lowest)": [{"r²SCAN+rVV10_energy_above_this_one_eV_a_cell": 0.95, "added_atoms": "4 Cl bonded to 3 Cu; 4 Cl bonded to 4 Cu. Broken bonds of the surface's own: 8. New ones: 4."}]}, "structure": {"about": "Relaxed in r²SCAN+rVV10, in Cartesian Å, and without its 32 deepest atoms.", "cell": [[10.07, 0.0, 0.0], [0.0, 10.07, 0.0], [0.0, 0.0, 27.0]], "added": ["Cl 7.55 5.03 10.78", "Cl 5.03 7.55 10.78", "Cl 7.55 10.07 10.78", "Cl 10.07 2.52 10.78", "Cl 2.52 10.07 10.78", "Cl 10.07 7.55 10.78", "Cl 2.52 5.03 10.78", "Cl 5.03 2.52 10.78"], "others": ["Cu 6.29 8.81 9.13", "Cu 1.26 3.78 9.13", "Cu 6.30 6.29 9.13", "Cu 8.81 3.78 9.13", "Cu 3.78 1.26 9.13", "Cu 8.81 6.29 9.13", "Cu 8.81 1.26 9.13", "Cu 1.26 1.26 9.13", "Cu 6.29 1.26 9.13", "Cu 8.81 8.81 9.13", "Cu 1.26 8.81 9.13", "Cu 3.78 6.29 9.13", "Cu 3.78 8.81 9.13", "Cu 6.29 3.78 9.13", "Cu 3.78 3.78 9.13", "Cu 1.26 6.29 9.13", "Cu 5.04 7.55 7.35", "Cu 10.07 2.52 7.35", "Cu 7.55 5.04 7.35", "Cu 7.55 0.00 7.35", "Cu 2.52 5.03 7.35", "Cu 2.52 10.07 7.35", "Cu 5.03 2.52 7.35", "Cu 0.00 7.55 7.35", "Cu 5.03 10.07 7.34", "Cu 7.55 7.55 7.34", "Cu 7.55 2.52 7.34", "Cu 2.52 2.52 7.34", "Cu 5.04 5.04 7.34", "Cu 0.00 5.03 7.34", "Cu 10.07 10.07 7.34", "Cu 2.52 7.55 7.34", "Cu 3.78 3.78 5.56", "Cu 3.78 6.29 5.56", "Cu 3.78 8.81 5.56", "Cu 6.29 3.78 5.56", "Cu 6.29 1.26 5.56", "Cu 8.81 3.78 5.56", "Cu 8.81 8.81 5.56", "Cu 8.81 1.26 5.56", "Cu 1.26 6.29 5.56", "Cu 1.26 1.26 5.56", "Cu 3.78 1.26 5.56", "Cu 6.29 6.29 5.56", "Cu 6.29 8.81 5.56", "Cu 8.81 6.29 5.56", "Cu 1.26 3.78 5.56", "Cu 1.26 8.81 5.56"]}, "run_times": ["r²SCAN+rVV10 relaxation of the starting surface in our DFT code, with other functionals' single points (80 atoms): 1,246 s on 16 vCPUs (AMD EPYC).", "r²SCAN+rVV10 relaxations of a gas in our DFT code, with other functionals' single points, 7 runs (1 to 3 atoms): 29 to 643 s each on 8 vCPUs (AMD EPYC).", "relaxations with the treatment undone, on the learned potential PET-MAD-S (1.6): 32 s on 32 vCPUs (AMD EPYC).", "r²SCAN+rVV10 relaxations of the surfaces that products leave behind, in our DFT code, with other functionals' single points, 2 runs (79 to 87 atoms): 640 to 2,004 s each on 32 vCPUs (AMD EPYC).", "basin hopping on the learned potentials PET-MAD-XS and PET-MAD-S (1.6), 2 runs (88 atoms): 1,187 to 1,361 s each on 16 vCPUs (AMD EPYC).", "r²SCAN+rVV10 relaxations of a coverage's candidates in our DFT code, with other functionals' single points, 2 runs (88 atoms): 1,603 to 3,011 s each on 32 vCPUs (AMD EPYC, Intel Xeon).", "relaxations with a learned potential, and not DFT (88 atoms): 2 s on one shared H100."]}